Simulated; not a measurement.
{"formula": "Zr5Si2Se2", "space_group": "Cmce", "property": "Bader charges", "method": {"name": "r²SCAN, with Bader's analysis of the density", "program": "our DFT code", "known_error": "In our tests on over 100 crystals, our DFT code's and VASP's mean charges of an element differed by 0.01 e in the median, and by about 0.3 e at most, in perchlorates, where our DFT code's match a calculation with all the electrons."}, "notes": ["Sites are numbered by element in the order of the structure's list, and are given only where an element's atoms differ by 0.05 e or more.", "A Bader charge is not an oxidation state: in a salt it's usually smaller, and in an alloy it also counts how the atoms share the space.", "Our own script averages the atoms' charges, and gives any maximum of the density on a bond between two like atoms of a non-metal or metalloid to those atoms.", "Electrons between the atoms, as in an electride, count as an atom's unless the density has a maximum there."], "structure": {"cell": {"a": 13.952, "b": 7.049, "c": 7}, "sites": [["Zr", "4a", 0, 0, 0], ["Zr", "16g", 0.129, 0.1689, 0.331], ["Si", "8f", 0, 0.1244, 0.6243], ["Se", "8d", 0.2036, 0, 0]], "relaxed_in": "r²SCAN", "starting_structure": "a calculated one from the Alexandria database"}, "values": {"mean_charges_e": {"Zr": 1.28, "Si": -1.73, "Se": -1.48}, "charges_of_unlike_sites_e": {"Zr1": 1.07, "Zr2": 1.34}, "mean_basin_volumes_Å3": {"Zr": 15.6, "Si": 21.4, "Se": 25.6}}, "ground_state": {"method": "r²SCAN", "program": "our DFT code", "energy_above_hull_meV_per_atom": 50, "magnetic_order": "none"}, "run_times": {"this_property": ["Our DFT code, r²SCAN single point with Bader charges (18 atoms, 256 k-points): 16 s on 16 vCPUs (AMD EPYC)."]}}